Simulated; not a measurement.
{"formula": "Sc4TiSb5", "space_group": "I4/mmm", "property": "Bader charges", "method": {"name": "r²SCAN, with Bader's analysis of the density", "program": "our DFT code", "known_error": "In our tests on over 100 crystals, our DFT code's and VASP's mean charges of an element differed by 0.01 e in the median, and by about 0.3 e at most, in perchlorates, where our DFT code's match a calculation with all the electrons."}, "notes": ["Sites are numbered by element in the order of the structure's list, and are given only where an element's atoms differ by 0.05 e or more.", "A Bader charge is not an oxidation state: in a salt it's usually smaller, and in an alloy it also counts how the atoms share the space.", "Our own script averages the atoms' charges, and gives any maximum of the density on a bond between two like atoms of a non-metal or metalloid to those atoms.", "Electrons between the atoms, as in an electride, count as an atom's unless the density has a maximum there.", "The values leave out spin–orbit coupling.", "The remaining notes are on the crystal's structure and ground state.", "r²SCAN can give a metal moments that are too large, or that the real one lacks, and can choose the wrong order."], "structure": {"cell": {"a": 4.121, "c": 29.087}, "sites": [["Sc", "4e", 0, 0, 0.1986], ["Sc", "4e", 0, 0, 0.4006], ["Ti", "2a", 0, 0, 0], ["Sb", "2b", 0, 0, 0.5], ["Sb", "4e", 0, 0, 0.0969], ["Sb", "4e", 0, 0, 0.3]], "relaxed_in": "r²SCAN", "starting_structure": "a calculated one from the Alexandria database"}, "values": {"mean_charges_e": {"Sc": 1.57, "Ti": 1.36, "Sb": -1.53}, "charges_of_unlike_sites_e": {"Sb1": -1.37, "Sb2": -1.54, "Sb3": -1.59}, "mean_basin_volumes_Å3": {"Sc": 12.1, "Ti": 12.9, "Sb": 37.1}}, "ground_state": {"method": "r²SCAN", "program": "our DFT code", "energy_above_hull_meV_per_atom": 48, "magnetic_order": "antiferromagnetic"}, "run_times": {"this_property": ["Our DFT code, r²SCAN single point with Bader charges (20 atoms, 196 k-points, spin-polarised): 2.2 min on 16 vCPUs (AMD EPYC)."]}}